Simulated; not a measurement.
{"formula": "Rb3NaIr2O8", "space_group": "C2/m", "property": "altermagnetism and spin splitting", "method": {"name": "r²SCAN", "program": "dft", "known_error": "Its classing of a given order agreed with a second analysis for all 137 antiferromagnets in our tests, so it is as sure as the calculated order and structure."}, "notes": ["These values belong to the calculated collinear order, which may well not be the real one, and another order would have others.", "The values leave out spin–orbit coupling.", "The remaining notes are on the crystal's structure and ground state.", "The magnetic orders were compared without spin–orbit coupling, which is strong on Ir, and can change which is lowest.", "r²SCAN can choose the wrong magnetic order, or give one to a crystal that really has none."], "caution": "The crystal's structure or ground state is in some doubt; see the notes after the results.", "values": {"is_altermagnet": false, "largest_spin_moment_within_a_sphere_μB": 0.31}, "structure": {"cell": {"a": 10.408, "b": 6.114, "c": 8.018, "beta": 93.62}, "sites": [["Rb", "2a", 0, 0, 0], ["Rb", "4i", 0.3395, 0, 0.6554], ["Na", "2c", 0, 0, 0.5], ["Ir", "4i", 0.3328, 0, 0.2164], ["O", "4i", 0.187, 0, 0.333], ["O", "4i", 0.3506, 0, 0.9995], ["O", "8j", 0.1057, 0.2417, 0.7025]], "relaxed_in": "r²SCAN", "starting_structure": "a calculated one, made by putting other elements into a structure from the Materials Project or the Crystallography Open Database and relaxing it with the learned potential PET-OMat"}, "ground_state": {"method": "r²SCAN", "program": "dft", "energy_above_hull_meV_per_atom": 115, "magnetic_order": "antiferromagnetic"}, "notes_on_the_results": {"notes": ["In the calculated order, spins are opposed in all of the Ir–Ir pairs at 4.86 Å and in all at 5.07 Å. The real crystal's pattern can be another.", "It isn't an altermagnet, since an inversion takes one spin's atoms to the other's, which makes the two spins' bands the same at every k-point. None of the orders that were searched is one.", "The remaining notes are on the crystal's structure and ground state.", "The crystal's relaxation began in space group P-3m1 with 14 atoms in the primitive cell, and didn't keep that symmetry.", "Without a U, the gap in r²SCAN of a compound with moments on an open d shell can be several times too narrow."]}}